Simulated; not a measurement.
{"material": "amorphous Zn₅₄In₄₆ oxide", "family": "amorphous oxide semiconductors", "design": {"base": "Zn", "second": "In", "second_percent": 46, "third": null, "third_percent": 0, "fourth": null, "fourth_percent": 0}, "nominal_atomic_percent": {"In": 20.63, "O": 55.16, "Zn": 24.22}, "method": "The learned potential PET-MAD-S 1.6 cooled 6 melts of about 97 atoms (starting temperature 2900 to 3100 K) at 63 to 610 K/ps, with its pressure corrected to DFT's, to 45% of their starting temperature, and then to 300 K in a few ps. r²SCAN+rVV10 then relaxed each glass's atoms and volume at 0 K. Springs kept the hot anions from pairing. So fast a quench leaves more disorder than a real glass has, and the composition may really crystallise or unmix. VASP then calculated the cells in r²SCAN+rVV10 at one k-point, without spin. A cell counts as relaxed if no force is over 0.15 eV/Å. A learned potential proposes how the ions follow a strain or a field, and directions in which it slides are pinned. That can leave one cell's modulus a fifth too high. The moduli are Voigt's averages, an upper bound. Neighbours are counted within 1.32 times the cation's usual distance to its three nearest anions, and their means are over the cations. The mean bond length averages each kind of bond's median. The formation energy is from the elements' crystals and molecules, whose runs had their own cutoff and k-meshes, with no correction. The electrons' responses are plain r²SCAN's. ε∞ is from our DFT code, by perturbation theory on a 3×3×3 mesh, with the cells as VASP had relaxed them. The ions' part of κ is VASP's, with Born charges from a finite field at one k-point. The spectrum is VASP's, of independent electrons on a 3×3×3 mesh, with the empty bands raised by HSE06's shift. Tauc's line is fitted where α is 30,000 to 200,000 per cm, and no gap is given where it ends well below the cells' lowest transitions. The index is at 633 nm, from our DFT code's ε∞, with that spectrum's dispersion.", "check_against_measurements": {"summary": "Against measurements on dense films and bulk glasses of oxides and oxynitrides, this method's mean error, and its root-mean-square error in a change, were: density 1% low and 5% (45 cases); Young's modulus 18% low and 21% (29 cases); index 1% high and 3% (34 cases); dielectric constant κ 3% low and 37% (76 cases); Tauc gap 13% low and 23% (31 cases, and 1 with no value). Over amorphous materials of all sorts, they were 1% high and 2% for 50 bond lengths, and 1% high and 13% for 53 coordination numbers. No formation energy or thermal conductivity was compared. Those cases had ε∞ from VASP's finite field at one k-point, so the index and κ with our DFT code's ε∞ haven't been compared with measurements.", "properties": {"density": {"bar": "met", "least_change_taken_as_resolved": "12%"}, "Young's modulus": {"bar": "missed, with an error in a change of 21% (23% among films), against a bar of 11% and 64% for predicting no change", "least_change_taken_as_resolved": "26%"}, "refractive index": {"bar": "missed, with an error in a change of 4.1% among films, against a bar of 3.5% and 19% for predicting no change", "least_change_taken_as_resolved": "7%"}, "dielectric constant κ": {"bar": "missed, with an error in a change of 37% (45% among films), against a bar of 15% and 90% for predicting no change", "least_change_taken_as_resolved": "57%"}, "mean bond length": {"bar": "missed, with an error in a change of 2.7% among films, against a bar of 2% and 22% for predicting no change", "least_change_taken_as_resolved": "4%"}, "mean coordination number": {"bar": "missed, with an error in a change of 13% (15% among films), against a bar of 10% and 69% for predicting no change", "least_change_taken_as_resolved": "17%"}}}, "density_g_per_cm3": {"mean": 6.273, "standard_error": 0.034, "cells": 6}, "youngs_modulus_gpa": {"mean": 98.955, "standard_error": 3.086, "cells": 6}, "refractive_index": {"mean": 2.249, "standard_error": 0.006, "cells": 4}, "static_dielectric_constant": {"mean": 14.377, "standard_error": 0.226, "cells": 4}, "mean_coordination": {"mean": 4.793, "standard_error": 0.028, "cells": 6}, "mean_bond_length_angstrom": {"mean": 2.076, "standard_error": 0.003, "cells": 6}, "formation_energy_ev_per_atom": {"mean": -1.648, "standard_error": 0.005, "cells": 6}, "reuss_lower_bound_on_youngs_modulus_gpa": 90.513, "neighbours": {"In": {"O": {"number": 5.433, "median_distance_angstrom": 2.153}}, "O": {"In": {"number": 2.031, "median_distance_angstrom": 2.153}, "Zn": {"number": 1.866, "median_distance_angstrom": 1.992}}, "Zn": {"O": {"number": 4.248, "median_distance_angstrom": 1.992}}}, "notes_on_the_results": {"remarks": ["1 of the 6 melts showed Bragg peaks at first, and ended amorphous only when cooled again, faster.", "HSE06's highest filled and lowest empty levels at Γ, which may be a defect's, lie 1.95, 1.88, 1.95, 2.02 eV apart in the cells. It puts the six levels on each side of the gap 1.19 eV further apart, on average, than r²SCAN does.", "No Tauc gap is given, since the fitted line ends below the cells' lowest transitions.", "The cells' own indices are 2.258, 2.235, 2.259, 2.245, and those cells' mean density is 6.309 g/cm³.", "These cells' mean spectrum absorbs at the index's wavelength (α is about 2,000 cm⁻¹), so that figure is the real part."]}, "run_times": ["r²SCAN response to a field in our DFT code, 4 runs (96 to 98 atoms): 30 to 36 s each on one H100."]}